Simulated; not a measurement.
{"material": "amorphous La₂Sr₂O₅ on monolayer MoS₂", "family": "amorphous insulators on monolayer channels", "design": {"channel": "MoS2", "host": "La", "guest": "Sr", "share": 0.5, "nitrogen": 0}, "what": "one periodic stack of amorphous La₂Sr₂O₅ and monolayer MoS₂, with two interfaces", "formula": "La24Mo12Sr24H8O64S24", "method": "A stack is periodic, with one perfect trigonal prismatic sheet of 12 formula units between the two faces of a film of the insulator. The film was melted and quenched alone by the learned potential PET-MAD, with every mass set to 25 u, and four hydrogens on each face, which extra anions balance (two H₂O in an oxide). Restraints kept it within 21 Å, the anions apart, and each hydrogen on an anion near its face. That potential, with D3's dispersion, laid the sheet on the film and set the stack's height. Then r²SCAN+rVV10 relaxed its atoms for up to about eight steps at Γ, and r²SCAN at one other k-point lined up the sheet and the film's middle by the potentials at their atoms. The insulator's edges are medians over 6 cells of the glass alone, which PET-MAD quenched and r²SCAN relaxed. They are from PBE0 with 1/ε∞ of exact exchange, in one snapshot of PET-MAD's zero-point and 300 K vibrations. The sheet is cut from the 2H crystal, as r²SCAN+rVV10 relaxes that. Its edges are the free sheet's in HSE06, each moved as spin–orbit coupling moves r²SCAN's. The code is our DFT code, but for the crystal, the spin–orbit shifts and the glass's ε∞, which are VASP's.", "check_against_measurements": {"summary": "This method failed its check, against 20 barriers for holes by photoemission on MoS₂ and WS₂ of one or more layers. A change of insulator was 1.31 eV off (root mean square), where 0.5 was allowed and predicting no change gives 1.28. The values were 1.0 eV off, and the worst, one each of TiO₂ and ZnO, 2.5 eV. Three changes of channel on silica were 0.95 eV off, against 0.57. Six conduction edges by internal photoemission were from 0.4 eV too low to 1.4 eV too high. These figures are from before hydrogen was tethered to the anions in the melt. The channel's gap, which the barrier for electrons subtracts, is unchecked, as are the density, the permittivity and the bonds.", "properties": {}}, "caveats": ["The barriers rest on the dipoles of the film's faces, which the potential and the assumed amount of hydrogen set, and the standard errors leave that out. The potential feels no long-range field, and nothing keeps a film unpolarised. So a stack's barriers are for the film's middle, between faces whose own can differ by 2 eV. An insulator that is grown on a sheet may meet it quite differently, and its screening of the sheet's gap isn't included.", "A stack has a gap if r²SCAN gives it over 0.3 eV at its one k-point. The others are averaged in, and the mean is unsound if they are the majority.", "By our own rule, a cell is partly crystallised if its cations' strongest Bragg peak is over half a perfect crystal's. Glassy ones have 0.15 to 0.4 of it, and some lie between.", "The hybrid's gaps of these glasses can miss those of real films by about 2 eV either way. Silica's is 9.9 eV against a measured 8.9 (Afanas'ev and Stesmans, 2000).", "The quick quench leaves defects in some films, such as molecules of water, or silicon with under four anions."], "this_stack": {"electron_barrier_ev": null, "hole_barrier_ev": null, "r2scan_gap_at_one_k_point_ev": 0.155}, "mean_of_all_stacks": {"electron_barrier_ev": null, "hole_barrier_ev": null, "percent_with_a_gap": 12.5}, "partly_crystallised": false, "strongest_bragg_peak_of_the_cations": 0.409, "closest_pair_across_without_hydrogen": {"atoms": "S–O", "angstrom": 2.75}, "hydrogens_on_no_anion": 0, "oxygens_with_two_or_more_hydrogens": 0, "quench_ps": 15.0, "structure_from_learned_potential": {"lattice_angstrom": [[11.0, 0.0, 0.0], [-5.5, 9.526, 0.0], [0.0, 0.0, 26.795]], "sites_fractional": [["Mo", 0.1708, 0.6802, 0.0479], ["S", 0.8353, 0.3465, 0.9899], ["S", 0.8386, 0.3471, 0.1052], ["Mo", 0.3321, 0.0095, 0.0489], ["S", 0.0034, 0.6805, 0.99], ["S", 0.0046, 0.6821, 0.1059], ["Mo", 0.1713, 0.181, 0.0485], ["S", 0.836, 0.8455, 0.9901], ["S", 0.8371, 0.8476, 0.106], ["Mo", 0.3374, 0.5139, 0.0489], ["S", 0.0049, 0.1799, 0.9895], ["S", 0.0035, 0.1815, 0.1054], ["Mo", 0.5026, 0.8464, 0.0478], ["S", 0.1723, 0.5139, 0.9899], ["S", 0.1695, 0.5129, 0.1061], ["Mo", 0.5031, 0.3487, 0.0493], ["S", 0.1697, 0.0137, 0.9908], ["S", 0.1687, 0.0135, 0.1072], ["Mo", 0.6702, 0.6815, 0.049], ["S", 0.3375, 0.3491, 0.9909], ["S", 0.3364, 0.3481, 0.1074], ["Mo", 0.8365, 0.013, 0.0476], ["S", 0.5032, 0.6787, 0.9904], ["S", 0.5035, 0.6813, 0.1066], ["Mo", 0.6713, 0.179, 0.0485], ["S", 0.336, 0.8468, 0.9898], ["S", 0.3358, 0.8461, 0.1062], ["Mo", 0.8374, 0.5145, 0.0485], ["S", 0.501, 0.1756, 0.9935], ["S", 0.5015, 0.1779, 0.1059], ["Mo", 0.0034, 0.8477, 0.0483], ["S", 0.6718, 0.5172, 0.9917], ["S", 0.6716, 0.5159, 0.1071], ["Mo", 0.0045, 0.3472, 0.0472], ["S", 0.6696, 0.0132, 0.9894], ["S", 0.6696, 0.0131, 0.106], ["O", 0.8374, 0.7478, 0.7933], ["La", 0.2935, 0.0155, 0.7078], ["Sr", 0.5803, 0.8546, 0.2218], ["O", 0.5206, 0.8824, 0.4278], ["O", 0.2441, 0.9059, 0.3444], ["O", 0.8147, 0.3595, 0.2905], ["O", 0.2871, 0.2247, 0.651], ["Sr", 0.2829, 0.9842, 0.8479], ["La", 0.1397, 0.6558, 0.6317], ["O", 0.1451, 0.455, 0.418], ["O", 0.3165, 0.9858, 0.5204], ["O", 0.9653, 0.7666, 0.2827], ["O", 0.5899, 0.9257, 0.5524], ["O", 0.0882, 0.42, 0.6324], ["O", 0.0213, 0.1353, 0.3451], ["O", 0.8464, 0.023, 0.2075], ["O", 0.8367, 0.2038, 0.4002], ["Sr", 0.6937, 0.063, 0.8358], ["Sr", 0.9118, 0.7043, 0.872], ["La", 0.0142, 0.1461, 0.4349], ["O", 0.3208, 0.1932, 0.8949], ["La", 0.6729, 0.3851, 0.3866], ["O", 0.3029, 0.6541, 0.5786], ["O", 0.365, 0.9365, 0.7717], ["O", 0.2894, 0.0956, 0.2468], ["O", 0.6751, 0.0683, 0.2689], ["La", 0.2472, 0.5506, 0.2471], ["Sr", 0.6988, 0.0139, 0.7047], ["Sr", 0.8178, 0.3807, 0.571], ["La", 0.65, 0.998, 0.3536], ["O", 0.1605, 0.7563, 0.4456], ["La", 0.5434, 0.3254, 0.8986], ["O", 0.8233, 0.5097, 0.6464], ["Sr", 0.8456, 0.7234, 0.6034], ["O", 0.086, 0.5718, 0.7263], ["Sr", 0.9113, 0.6474, 0.7255], ["O", 0.68, 0.7022, 0.2516], ["Sr", 0.2818, 0.1612, 0.5591], ["La", 0.3177, 0.0354, 0.4164], ["O", 0.818, 0.4476, 0.8655], ["Sr", 0.6834, 0.1304, 0.4708], ["O", 0.7507, 0.1635, 0.6217], ["La", 0.6705, 0.7801, 0.453], ["O", 0.7929, 0.6974, 0.5093], ["La", 0.7903, 0.5497, 0.2491], ["O", 0.5931, 0.5398, 0.4138], ["O", 0.0682, 0.8401, 0.6715], ["La", 0.8575, 0.2522, 0.2223], ["Sr", 0.176, 0.4158, 0.5501], ["Sr", 0.8863, 0.3329, 0.6863], ["Sr", 0.028, 0.0357, 0.658], ["O", 0.0737, 0.9667, 0.4355], ["Sr", 0.9818, 0.4991, 0.4654], ["La", 0.0575, 0.8379, 0.5078], ["O", 0.3294, 0.7677, 0.2162], ["O", 0.4532, 0.6028, 0.4885], ["O", 0.1494, 0.6152, 0.3043], ["O", 0.226, 0.1137, 0.7729], ["O", 0.0439, 0.9556, 0.8712], ["Sr", 0.2588, 0.3014, 0.8316], ["O", 0.8217, 0.0028, 0.4793], ["O", 0.7712, 0.243, 0.7704], ["La", 0.8314, 0.0496, 0.5666], ["O", 0.0173, 0.6342, 0.5549], ["Sr", 0.2929, 0.7132, 0.3764], ["O", 0.5882, 0.5708, 0.5945], ["Sr", 0.993, 0.7689, 0.3752], ["O", 0.3808, 0.8405, 0.6671], ["La", 0.5845, 0.2719, 0.7745], ["O", 0.7102, 0.3709, 0.4764], ["O", 0.1285, 0.6999, 0.8464], ["O", 0.9063, 0.5242, 0.3847], ["O", 0.7498, 0.8382, 0.3671], ["O", 0.5287, 0.1838, 0.6916], ["O", 0.2449, 0.2825, 0.4928], ["O", 0.0249, 0.9891, 0.569], ["O", 0.2627, 0.4972, 0.7899], ["O", 0.3197, 0.4688, 0.3252], ["O", 0.9694, 0.199, 0.8477], ["O", 0.6683, 0.3192, 0.2048], ["La", 0.2242, 0.2366, 0.3074], ["O", 0.4863, 0.7834, 0.3119], ["La", 0.3392, 0.7207, 0.7515], ["La", 0.5936, 0.6292, 0.7753], ["O", 0.5435, 0.1395, 0.3758], ["Sr", 0.8817, 0.9286, 0.2854], ["O", 0.6536, 0.4827, 0.7329], ["O", 0.321, 0.2317, 0.3837], ["O", 0.6094, 0.8593, 0.7789], ["Sr", 0.5415, 0.1914, 0.2808], ["O", 0.6072, 0.4351, 0.3059], ["O", 0.0072, 0.5356, 0.212], ["Sr", 0.2135, 0.3748, 0.7006], ["O", 0.0712, 0.318, 0.2604], ["Sr", 0.5064, 0.0556, 0.6023], ["La", 0.9908, 0.3819, 0.3435], ["La", 0.5115, 0.7261, 0.6196], ["O", 0.5201, 0.4311, 0.8289], ["O", 0.7618, 0.8845, 0.6401], ["Sr", 0.3677, 0.7895, 0.5032], ["Sr", 0.0131, 0.435, 0.8083], ["O", 0.5491, 0.2932, 0.5743], ["O", 0.5432, 0.1509, 0.8532], ["La", 0.5518, 0.3947, 0.6529], ["La", 0.5687, 0.6269, 0.3262], ["La", 0.1931, 0.8271, 0.2622], ["O", 0.9324, 0.2791, 0.5206], ["Sr", 0.9709, 0.007, 0.79], ["O", 0.449, 0.5996, 0.698], ["O", 0.9601, 0.1511, 0.7187], ["La", 0.3413, 0.4326, 0.4256], ["La", 0.5931, 0.4807, 0.5139], ["H", 0.6206, 0.303, 0.1734], ["H", 0.2891, 0.1144, 0.2117], ["H", 0.887, 0.0055, 0.1786], ["H", 0.0252, 0.5635, 0.1776], ["H", 0.1657, 0.676, 0.875], ["H", 0.842, 0.4087, 0.8936], ["H", 0.983, 0.1846, 0.8823], ["H", 0.1013, 0.0293, 0.8946]]}, "structure_after_r2scan": {"lattice_angstrom": [[11.0, 0.0, 0.0], [-5.5, 9.526, 0.0], [0.0, 0.0, 26.795]], "sites_fractional": [["Mo", 0.1679, 0.685, 0.0494], ["S", 0.8317, 0.3501, 0.991], ["S", 0.8351, 0.351, 0.1072], ["Mo", 0.3286, 0.0126, 0.0495], ["S", 0.0, 0.6842, 0.991], ["S", 1.0, 0.6865, 0.1071], ["Mo", 0.168, 0.1849, 0.0486], ["S", 0.8324, 0.8508, 0.9903], ["S", 0.8336, 0.8516, 0.1072], ["Mo", 0.3336, 0.5176, 0.0497], ["S", 0.0006, 0.1841, 0.99], ["S", 0.0011, 0.1857, 0.1065], ["Mo", 0.4976, 0.8513, 0.0496], ["S", 0.1684, 0.5187, 0.9906], ["S", 0.167, 0.5172, 0.1075], ["Mo", 0.4992, 0.3512, 0.0498], ["S", 0.1671, 0.0183, 0.9904], ["S", 0.1645, 0.0175, 0.108], ["Mo", 0.6666, 0.686, 0.0497], ["S", 0.3344, 0.3518, 0.9907], ["S", 0.3327, 0.3503, 0.108], ["Mo", 0.8334, 0.0176, 0.0488], ["S", 0.4994, 0.6852, 0.9914], ["S", 0.4993, 0.685, 0.1083], ["Mo", 0.6666, 0.1835, 0.05], ["S", 0.3321, 0.8497, 0.9903], ["S", 0.3309, 0.8485, 0.1088], ["Mo", 0.8337, 0.5173, 0.0497], ["S", 0.496, 0.1785, 0.9937], ["S", 0.4959, 0.1805, 0.1074], ["Mo", 0.9997, 0.8524, 0.0488], ["S", 0.6687, 0.5208, 0.9923], ["S", 0.6674, 0.5192, 0.108], ["Mo", 0.0008, 0.3514, 0.0483], ["S", 0.6655, 0.0176, 0.991], ["S", 0.6672, 0.0178, 0.1078], ["O", 0.8387, 0.7425, 0.7934], ["La", 0.2948, 0.0093, 0.7082], ["Sr", 0.5804, 0.8532, 0.2215], ["O", 0.5141, 0.8737, 0.425], ["O", 0.2484, 0.9069, 0.3438], ["O", 0.8176, 0.3578, 0.2872], ["O", 0.286, 0.2177, 0.6535], ["Sr", 0.2886, 0.9855, 0.8473], ["La", 0.1357, 0.6499, 0.6313], ["O", 0.1427, 0.4533, 0.4189], ["O", 0.3193, 0.9894, 0.5156], ["O", 0.9777, 0.7798, 0.2806], ["O", 0.5869, 0.9235, 0.5517], ["O", 0.0874, 0.4133, 0.6324], ["O", 0.025, 0.1418, 0.3446], ["O", 0.8468, 0.0217, 0.2038], ["O", 0.8317, 0.201, 0.3988], ["Sr", 0.6882, 0.0555, 0.8315], ["Sr", 0.9201, 0.7033, 0.8688], ["La", 0.0134, 0.144, 0.4352], ["O", 0.3214, 0.1933, 0.9024], ["La", 0.6688, 0.3847, 0.3883], ["O", 0.3016, 0.653, 0.5785], ["O", 0.3916, 0.95, 0.7739], ["O", 0.3, 0.1036, 0.2451], ["O", 0.6754, 0.0683, 0.2663], ["La", 0.2489, 0.5537, 0.2496], ["Sr", 0.699, 0.0069, 0.7026], ["Sr", 0.8145, 0.3765, 0.5707], ["La", 0.6455, 0.9977, 0.3529], ["O", 0.1581, 0.7546, 0.4439], ["La", 0.554, 0.3294, 0.898], ["O", 0.8359, 0.5118, 0.6461], ["Sr", 0.8474, 0.7221, 0.6036], ["O", 0.0875, 0.5657, 0.7276], ["Sr", 0.9106, 0.6409, 0.7254], ["O", 0.6874, 0.705, 0.2496], ["Sr", 0.2807, 0.157, 0.559], ["La", 0.3193, 0.0353, 0.4182], ["O", 0.8257, 0.4511, 0.8733], ["Sr", 0.6818, 0.1291, 0.4705], ["O", 0.7506, 0.159, 0.622], ["La", 0.6701, 0.7781, 0.4515], ["O", 0.7918, 0.6968, 0.5092], ["La", 0.8017, 0.5551, 0.2512], ["O", 0.593, 0.5447, 0.4112], ["O", 0.0676, 0.8405, 0.6747], ["La", 0.8614, 0.2546, 0.2211], ["Sr", 0.1714, 0.4147, 0.5488], ["Sr", 0.8851, 0.3289, 0.6862], ["Sr", 0.0274, 0.0339, 0.6576], ["O", 0.071, 0.9638, 0.4338], ["Sr", 0.9778, 0.4972, 0.4648], ["La", 0.0537, 0.8343, 0.5063], ["O", 0.3247, 0.7633, 0.2056], ["O", 0.4563, 0.602, 0.4906], ["O", 0.1447, 0.6198, 0.3027], ["O", 0.2307, 0.106, 0.7779], ["O", 0.0455, 0.9526, 0.8755], ["Sr", 0.2589, 0.2971, 0.8336], ["O", 0.8183, 0.001, 0.4781], ["O", 0.7747, 0.2477, 0.772], ["La", 0.8292, 0.0458, 0.5651], ["O", 0.017, 0.6309, 0.5533], ["Sr", 0.2898, 0.7088, 0.376], ["O", 0.5912, 0.5692, 0.5958], ["Sr", 0.9983, 0.768, 0.3742], ["O", 0.3738, 0.8381, 0.6691], ["La", 0.5796, 0.2622, 0.7728], ["O", 0.7081, 0.3693, 0.4767], ["O", 0.1381, 0.7044, 0.8442], ["O", 0.9038, 0.5215, 0.3826], ["O", 0.745, 0.8413, 0.3631], ["O", 0.5293, 0.1788, 0.6903], ["O", 0.2441, 0.2799, 0.4938], ["O", 0.0256, 0.9852, 0.5692], ["O", 0.2662, 0.4932, 0.7919], ["O", 0.3158, 0.4711, 0.3272], ["O", 0.9653, 0.1882, 0.8479], ["O", 0.6692, 0.327, 0.2018], ["La", 0.2309, 0.2391, 0.3089], ["O", 0.4723, 0.7744, 0.3038], ["La", 0.3402, 0.7206, 0.7513], ["La", 0.5911, 0.6229, 0.7742], ["O", 0.5435, 0.1392, 0.3755], ["Sr", 0.8851, 0.9351, 0.285], ["O", 0.6521, 0.4755, 0.7329], ["O", 0.3277, 0.236, 0.3845], ["O", 0.6144, 0.8515, 0.7782], ["Sr", 0.55, 0.1992, 0.2805], ["O", 0.6108, 0.439, 0.3048], ["O", 0.0044, 0.5286, 0.2067], ["Sr", 0.2124, 0.3741, 0.7011], ["O", 0.0762, 0.3188, 0.2575], ["Sr", 0.5061, 0.0529, 0.6023], ["La", 0.9909, 0.3769, 0.3443], ["La", 0.511, 0.7219, 0.6181], ["O", 0.5174, 0.4214, 0.83], ["O", 0.7616, 0.8822, 0.6398], ["Sr", 0.3657, 0.7869, 0.5027], ["Sr", 0.0162, 0.4295, 0.8079], ["O", 0.547, 0.2889, 0.5753], ["O", 0.5478, 0.1517, 0.8582], ["La", 0.5461, 0.3884, 0.6528], ["La", 0.5689, 0.6279, 0.3243], ["La", 0.2041, 0.8393, 0.2634], ["O", 0.9274, 0.276, 0.5196], ["Sr", 0.9711, 0.0002, 0.7896], ["O", 0.4486, 0.5999, 0.699], ["O", 0.9611, 0.1476, 0.7206], ["La", 0.3405, 0.4328, 0.4271], ["La", 0.5912, 0.4796, 0.5153], ["H", 0.6044, 0.3109, 0.1752], ["H", 0.2992, 0.1267, 0.2104], ["H", 0.905, 0.0073, 0.1806], ["H", 0.0536, 0.5871, 0.1786], ["H", 0.1799, 0.6778, 0.8707], ["H", 0.8408, 0.3899, 0.895], ["H", 0.977, 0.1615, 0.8812], ["H", 0.1102, 0.0318, 0.8958]]}, "definitions": "The barrier for holes is the channel's valence edge less the insulator's, and that for electrons is the insulator's conduction edge less the channel's. By our own rule, the glass's valence edge passes over one filled level for every 20 anions, which in oxides usually puts it 0.2 to 0.7 eV under the highest, and with nitrogen can put it further. Its conduction edge passes over up to as many empty levels that are spread over fewer than ten atoms.", "notes_on_the_results": {"why_null": "Most of this design's stacks have no gap, so charge can cross their interfaces and pin the line-up. The mean barriers are left null, as are those of each stack with no gap."}, "run_times": ["r²SCAN and HSE06 on the channel in our DFT code, 2 runs (3 to 12 atoms): 8 to 30 s each on 16 vCPUs (AMD EPYC, Intel Xeon).", "melt, quench and vibrations of the glass with PET-MAD, 6 runs (99 atoms): 923 to 1,396 s each on 4 vCPUs (AMD EPYC, Intel Xeon).", "r²SCAN relaxation of the glass in our DFT code, 6 runs (99 atoms): 155 to 805 s each on 16 vCPUs (AMD EPYC, Intel Xeon).", "levels of the glass in our DFT code, once with HSE06 and twice with dielectric-dependent PBE0, 6 runs (99 atoms): 366 to 593 s each on 16 vCPUs (AMD EPYC).", "melt and quench of the film with PET-MAD, 16 runs (120 atoms): 720 to 1,402 s each on 4 vCPUs (AMD EPYC, Intel Xeon).", "relaxation of the sheet on the film with PET-MAD and D3, 16 runs (156 atoms): 242 to 757 s each on 4 vCPUs (AMD EPYC, Intel Xeon).", "r²SCAN+rVV10 relaxation of the stack in our DFT code, 16 runs (156 atoms): 91 to 302 s each on 16 vCPUs (AMD EPYC)."]}